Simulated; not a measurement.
{"formula": "Ba2CuWO6", "space_group": "I4/mmm", "property": "electronic permittivity and Born charges", "method": {"name": "HSE06 perturbation theory, with the ions held, on the structure from r²SCAN, in its magnetic order and averaged over that order's domains", "program": "dft", "known_error": "In our tests of HSE06 on 15 magnetic insulators, beside four in which it gave no value or didn't finish, the electronic permittivity was typically 6% from the measured one, and no crystal's mean error was much over 10%, except in two compounds of Eu, whose values were 20 and 51% too high."}, "notes": ["The indices and the reflectance, at normal incidence, hold well below the gap and above the vibrations, and the polarisability is by Clausius and Mossotti's relation. A single permittivity is a mean over directions, and the single index and the reflectance follow from the mean electronic permittivity. The principal indices are listed lowest first, and the birefringence is their spread.", "Tensors have x along a and y in the plane of a and b, and a Born tensor is that of the atom at its site's listed position, with a row for each direction of the field. An element's sites are numbered in the structure's order.", "The structure's stability wasn't tested in HSE06.", "The values leave out spin–orbit coupling.", "The remaining notes are on the crystal's structure and ground state.", "A measured crystal that otherwise matches it is reported with a distortion to a lower symmetry, which the calculated one lacks.", "r²SCAN can choose the wrong magnetic order, or give one to a crystal that really has none."], "caution": "Some of these results are doubtful; see the notes after them.", "structure": {"cell": {"a": 5.539, "c": 8.792}, "sites": [["Ba", "4d", 0, 0.5, 0.25], ["Cu", "2a", 0, 0, 0], ["W", "2b", 0, 0, 0.5], ["O", "4e", 0, 0, 0.2824], ["O", "8h", 0.2535, 0.2535, 0]], "relaxed_in": "r²SCAN", "starting_structure": "a measured one from the Crystallography Open Database"}, "values": {"electronic_permittivity": 4.56, "refractive_index": 2.13, "principal_refractive_indices": [2.055, 2.173, 2.173], "birefringence": 0.118, "reflectance_below_the_gap": 0.131, "electronic_polarisability_Å3_per_formula_unit": 17.5, "electronic_permittivity_tensor": [[4.72, 0, 0], [0, 4.72, 0], [0, 0, 4.22]], "born_charges_e": [{"site": "Ba", "mean": 2.81, "tensor": [[2.78, 0, 0], [0, 2.78, 0], [0, 0, 2.89]]}, {"site": "Cu", "mean": 2.79, "tensor": [[3.1, 0, 0], [0, 3.1, 0], [0, 0, 2.16]]}, {"site": "W", "mean": 7.44, "tensor": [[7.71, 0, 0], [0, 7.71, 0], [0, 0, 6.89]]}, {"site": "O1", "mean": -2.67, "tensor": [[-2.02, 0, 0], [0, -2.02, 0], [0, 0, -3.97]]}, {"site": "O2", "mean": -2.63, "tensor": [[-3.08, -1.4, 0], [-1.4, -3.08, 0], [0, 0, -1.72]]}]}, "ground_state": {"method": "r²SCAN", "program": "dft", "energy_above_hull_meV_per_atom": 12, "magnetic_order": "antiferromagnetic"}, "notes_on_the_results": {"notes": ["Where the gap without exact exchange is narrow or closed, as it is here, HSE06's electronic permittivity can be far off.", "The remaining notes are on the crystal's structure and ground state.", "The crystal's relaxation began in space group I4/m with 10 atoms in the primitive cell, and ended within 0.03 Å of the higher symmetry of space group I4/mmm.", "Without a U, the gap in r²SCAN of a compound with moments on an open d shell can be several times too narrow."]}, "run_times": {"this_property": ["HSE06 single point (20 atoms, 32 k-points, spin-polarised): 66 s on 16 vCPUs (AMD EPYC).", "HSE06 DFPT permittivity and Born charges with their ground state (20 atoms, 32 k-points, spin-polarised): 17 min on 32 vCPUs (AMD EPYC).", "Together these used 9.1 vCPU-hours."]}}